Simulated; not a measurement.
{"formula": "Nb12AuGa3", "space_group": "Pmmm", "property": "relaxed structure and formation energy", "method": {"name": "r²SCAN", "program": "our DFT code", "known_error": "On alloys and other crystals with few anions or none in our tests, it missed measured formation enthalpies by 0.05 eV per atom and volumes by 1.5% on average. Its competing phases and elements may have used any of our builds. Put on one zero, their energies agreed within 0.13 meV per atom in nine of ten, but about one magnetic run in fifty ended in another state."}, "notes": ["A learned potential took the relaxation's first steps, and DFT finished it. No distortion of lower symmetry was looked for, except any that an order of spins or orbitals brings, so the crystal may be unstable against one.", "The values with spin–orbit coupling rest on a further run, with no atom moved and the spins started along c. All the others leave it out. In our tests on six compounds, our DFT code and VASP differed by 0.01 eV per atom on average in the coupling's effect on the formation energy.", "The hull is built from a list of measured and predicted phases of these elements, in the same method. Most of those were relaxed by a learned potential and then loosely by DFT, which in a few left the potential's cell as it was.", "In our tests the cohesive energies of 22 transition metals missed by 0.4 eV per atom on average, and a compound carries its elements' errors in proportion.", "The states at the Fermi level are averaged over about 0.1 eV.", "A label such as Nb1 counts that element's sites, in the structure's order.", "The formation energy is relative to bcc Nb, fcc Au and α-Ga.", "Our list of phases has no other structure of this formula, so none was compared."], "caution": "Some of these results are doubtful; see the notes after them.", "structure": {"cell": {"a": 5.169, "b": 5.184, "c": 10.357}, "sites": [["Nb", "2m", 0, 0.2511, 0], ["Nb", "2n", 0, 0.249, 0.5], ["Nb", "2s", 0.5, 0, 0.1219], ["Nb", "2s", 0.5, 0, 0.3723], ["Nb", "4x", 0.2498, 0.5, 0.2524], ["Au", "1f", 0.5, 0.5, 0], ["Ga", "1h", 0.5, 0.5, 0.5], ["Ga", "2q", 0, 0, 0.2514]], "relaxed_in": "r²SCAN", "before_relaxation": {"source": "a calculated one from the Alexandria database", "space_group": "Pmmm", "cell": {"a": 5.213, "b": 5.223, "c": 10.405}, "sites": [["Nb", "2m", 0, 0.2504, 0], ["Nb", "2n", 0, 0.2502, 0.5], ["Nb", "2s", 0.5, 0, 0.1234], ["Nb", "2s", 0.5, 0, 0.3725], ["Nb", "4x", 0.249, 0.5, 0.2528], ["Au", "1f", 0.5, 0.5, 0], ["Ga", "1h", 0.5, 0.5, 0.5], ["Ga", "2q", 0, 0, 0.2517]]}}, "values": {"formation_energy_eV_per_atom": -0.213, "energy_above_hull_meV_per_atom": 37, "cohesive_energy_eV_per_atom": 5.78, "band_gap_eV": 0.0, "states_at_fermi_level_per_eV_per_atom": 1.39, "unenhanced_sommerfeld_coefficient_mJ_per_K2_per_mol_of_atoms": 3.28, "density_g_per_cm3": 9.1, "volume_Å3_per_atom": 17.34, "magnetic_order": "ferromagnetic", "kind_of_order_is_decided_in_this_method": false, "net_moment_μB_per_formula_unit": 0.89, "formation_energy_with_spin_orbit_eV_per_atom": -0.223, "band_gap_with_spin_orbit_eV": 0.0, "dimensions_of_bonding": 3, "is_polar": false, "nearest_neighbours_Å": {"Nb–Nb": 2.53, "Nb–Ga": 2.87, "Nb–Au": 2.88}, "neighbours": {"Nb1 and Nb3": "10 Nb (2 at 2.53 to 2.60 and 8 at 3.16 to 3.20 Å), 2 Au at 2.88 to 2.89 Å and 2 Ga at 2.91 Å", "Nb2 and Nb4": "10 Nb (2 at 2.58 to 2.65 and 8 at 3.15 to 3.18 Å) and 4 Ga at 2.87 to 2.91 Å", "Nb5": "10 Nb (2 at 2.58 to 2.59 and 8 at 3.15 to 3.20 Å), 3 Ga (1 at 2.87 and 2 at 2.90 Å) and 1 Au at 2.92 Å", "Au": "12 Nb (4 at 2.88, 4 at 2.89 and 4 at 2.92 Å) [icosahedron]", "Ga1 and Ga2": "12 Nb at 2.87 to 2.91 Å [icosahedron]"}, "lowest_mixture_of_other_formulas": [{"formula": "Nb7Au", "space_group": "P4/mmm", "share_of_atoms": 0.5, "formation_energy_eV_per_atom": -0.079, "structure_is_by_analogy": true}, {"formula": "Nb3Ga2", "space_group": "P4/mbm", "share_of_atoms": 0.469, "formation_energy_eV_per_atom": -0.449, "structure_is_from": "the Materials Project"}, {"formula": "Nb", "share_of_atoms": 0.031}], "energy_above_that_mixture_meV_per_atom": 37}, "notes_on_the_results": {"notes": ["The magnetic order is undecided, since the lowest states are too close to rank with confidence. DFT often gives a metal weak moments that the real one lacks, so this one's may not be real.", "Its states at the Fermi level have no value with spin–orbit coupling, since the ground state and the further runs with it and without it don't all have the same net moment, which may or may not be the coupling's doing."]}, "run_times": {"relaxation_and_ground_state": ["The learned potential PET-MAD, first guess at the structure, which DFT may not use (16 atoms): 10 s on 4 vCPUs (AMD EPYC).", "Our DFT code, r²SCAN single point, 2 runs (16 atoms): 26 s (144 k-points, light settings) and 39 s (36 k-points, spin-polarised) on 4 vCPUs (Intel Xeon).", "Our DFT code, r²SCAN single point, 12 runs (16 atoms): from 9 s to 27 s (both of those: 144 k-points, spin-polarised, light settings) on 16 vCPUs, summing to 2.8 min.", "Our DFT code, r²SCAN relaxation (16 atoms, 144 k-points, spin-polarised, 7 steps): 75 s on 16 vCPUs (Intel Xeon).", "Our DFT code, r²SCAN single point with band energies (16 atoms, 320 k-points, bands at 170 k-points, spin-polarised): 35 s on 16 vCPUs (AMD EPYC).", "Our DFT code, r²SCAN single point with density of states (16 atoms, 64 k-points, 512-point k-mesh for the density of states, spin-polarised): 15 s on 16 vCPUs (AMD EPYC).", "Our DFT code, r²SCAN+SOC single point with density of states (16 atoms, 64 k-points, 512-point k-mesh for the density of states): 51 s on 16 vCPUs (AMD EPYC).", "Together these used 96 vCPU-minutes."]}}